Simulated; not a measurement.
{"formula": "MgV2O6", "space_group": "C2/m", "property": "orbital make-up of the electronic states", "method": {"name": "r²SCAN, with Löwdin's projections of the states", "program": "our DFT code", "known_error": "In our tests on 61 crystals, our DFT code and VASP agreed within 0.05 eV on a centre and 1 point on a share nine times in ten, but another choice of orbitals often changes a share by 10 to 60% of itself, and typically moves a centre by 0.1 eV, or by 0.3 for an early metal's d and 0.7 for a metal's p."}, "notes": ["Our DFT code projects the states on free atoms' orbitals, made orthogonal by Löwdin's method, and our own script averages over energy, so counts and shares are approximate.", "A shell's centre is the mean energy of the middle 80% of its filled states, over all its element's atoms, and its marks are the means around their 10% and 90% points. Its count includes its share of the bonds, so a formally empty shell has one too.", "What a shell has below the lowest energy that is counted, as in the 2s bands of N, O and F, is left out, so its count can be short.", "Energies are from the valence-band top, and states are counted down to −12 eV. A shell may have gaps between its marks, so its centre is a mean and needn't be a level. Weight in a distant band can pull a mark far out, and the centre too.", "The shares of the highest filled and the lowest empty state are means over any states that are degenerate with them. Those within 0.3 eV can differ, since a flatter band nearby can outweigh that state.", "The rest of the states lies in shells that aren't named, such as most elements' outer s, or in no orbital, as between the atoms. Most metals' empty p shells aren't projected on, so their neighbours' counts and shares take in part of that weight.", "The remaining notes are on the crystal's structure and ground state.", "A crystal with this formula and space group has been made, but this one began from another, predicted structure, and needn't have the same arrangement of atoms.", "In our tests on thirteen oxides of pentavalent V, the gap in r²SCAN was from 13% narrower than the measured one to 30% wider, and more often wider."], "caution": "The crystal's structure or ground state is in some doubt; see the notes after the results.", "structure": {"cell": {"a": 9.733, "b": 3.46, "c": 6.996, "beta": 98.61}, "sites": [["Mg", "2a", 0, 0, 0], ["V", "4i", 0.2523, 0, 0.6903], ["O", "4i", 0.1035, 0, 0.7694], ["O", "4i", 0.2217, 0, 0.392], ["O", "4i", 0.3791, 0, 0.8815]], "relaxed_in": "r²SCAN", "starting_structure": "a calculated one from the Alexandria database"}, "values": {"filled_shells": {"V 3d": {"electrons_per_atom": 2.9, "centre_eV": -3.17, "lower_mark_eV": -4.8, "upper_mark_eV": -1.6}, "O 2p": {"electrons_per_atom": 4.8, "centre_eV": -2.18, "lower_mark_eV": -4.3, "upper_mark_eV": -0.4}}, "shares_within_0.3_eV_of_the_valence_band_top_percent": {"O 2p": 97, "V 3d": 2, "the rest": 1}, "shares_within_0.3_eV_of_the_conduction_band_bottom_percent": {"V 3d": 78, "O 2p": 18, "the rest": 4}, "shares_of_the_highest_filled_state_percent": {"O 2p": 98, "V 3d": 1, "the rest": 1}, "shares_of_the_lowest_empty_state_percent": {"V 3d": 80, "O 2p": 14, "the rest": 6}}, "ground_state": {"method": "r²SCAN", "program": "our DFT code", "energy_above_hull_meV_per_atom": 19, "magnetic_order": "none"}, "notes_on_the_results": {"notes": ["The remaining notes are on the crystal's structure and ground state.", "The crystal lies 19 meV per atom above another structure of this formula, one built by analogy with a form of NiV₂O₆, in space group C2/c.", "Another structure of this formula, a measured one (COD 1522587) in space group C2/m too but 13% smaller in volume, lies 6 meV per atom below the crystal."]}, "run_times": {"this_property": ["Our DFT code, r²SCAN single point with density of states (9 atoms, 256 k-points, 2,312-point k-mesh for the density of states): 19 s on 16 vCPUs (AMD EPYC)."]}}